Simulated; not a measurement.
{"formula": "Ag2HfTe3", "space_group": "P2_1/m", "property": "relaxed structure and formation energy", "method": {"name": "r²SCAN+rVV10", "program": "dft", "known_error": "On layered crystals in our tests, it missed measured formation enthalpies by 0.08 eV per atom and volumes by 1.9% on average. Its competing phases and elements may have used any of our builds. Put on one zero, their energies agreed within 0.13 meV per atom in nine of ten, but about one magnetic run in fifty ended in another state."}, "notes": ["A learned potential took the relaxation's first steps, and DFT finished it. No distortion of lower symmetry was looked for, except any that an order of spins or orbitals brings, so the crystal may be unstable against one.", "The values with spin–orbit coupling rest on a further run, with no atom moved. All the others leave it out.", "The hull is built from a list of measured and predicted phases of these elements, in the same method. Most of those were relaxed by a learned potential and then loosely by DFT, which in a few left the potential's cell as it was.", "In our tests the cohesive energies of 22 transition metals missed by 0.4 eV per atom on average, and a compound carries its elements' errors in proportion.", "A label such as Ag1 counts that element's sites, in the structure's order.", "The formation energy is relative to fcc Ag, hcp Hf and trigonal Te.", "r²SCAN+rVV10 puts Cu's and Ag's filled d levels too high, so such a compound's gap is typically 0.6 to 1.1 eV too narrow, and can close."], "caution": "Some of these results are doubtful; see the notes after them.", "values": {"formation_energy_eV_per_atom": -0.471, "energy_above_hull_meV_per_atom": 60, "cohesive_energy_eV_per_atom": 3.89, "band_gap_eV": 0.38, "gap_is_direct": false, "least_direct_gap_eV": 0.39, "density_g_per_cm3": 7.57, "volume_Å3_per_atom": 28.42, "magnetic_order": "none", "formation_energy_with_spin_orbit_eV_per_atom": -0.467, "band_gap_with_spin_orbit_eV": 0.38, "least_direct_gap_with_spin_orbit_eV": 0.4, "dimensions_of_bonding": 2, "is_polar": false, "nearest_neighbours_Å": {"Hf–Te": 2.72, "Ag–Te": 2.78}, "neighbours": {"Ag1": "4 Te (1 at 2.79, 2 at 2.84 and 1 at 2.96 Å), 2 Ag at 2.87 Å and 3 Hf (1 at 3.18 and 2 at 3.26 Å)", "Ag2": "4 Te (1 at 2.78, 2 at 2.82 and 1 at 2.86 Å), 2 Ag at 2.89 Å and 2 Hf at 3.18 Å [AgTe₄ tetrahedron, angles 92 to 119°]", "Hf": "5 Te (1 at 2.72, 2 at 2.92 and 2 at 2.96 Å) and 5 Ag (3 at 3.18 and 2 at 3.26 Å)", "Te1": "1 Hf at 2.72 Å and 3 Ag (2 at 2.82 and 1 at 2.86 Å)", "Te2": "3 Ag (2 at 2.84 and 1 at 2.96 Å) and 2 Hf at 2.96 Å", "Te3": "2 Ag at 2.78 and 2.79 Å and 2 Hf at 2.92 Å"}, "lowest_mixture_of_other_formulas": [{"formula": "Ag2Te", "space_group": "P2_1/c", "share_of_atoms": 0.5, "formation_energy_eV_per_atom": -0.081, "structure_is_from": "the Materials Project"}, {"formula": "HfTe2", "space_group": "P-3m1", "share_of_atoms": 0.5, "formation_energy_eV_per_atom": -0.981, "structure_is_from": "the Materials Project"}], "energy_above_that_mixture_meV_per_atom": 60}, "structure": {"cell": {"a": 7.805, "b": 4.068, "c": 10.898, "beta": 99.81}, "sites": [["Ag", "2e", 0.0631, 0.25, 0.4263], ["Ag", "2e", 0.5958, 0.25, 0.0776], ["Hf", "2e", 0.2349, 0.25, 0.7121], ["Te", "2e", 0.5786, 0.25, 0.8136], ["Te", "2e", 0.7003, 0.25, 0.4719], ["Te", "2e", 0.9502, 0.25, 0.169]], "relaxed_in": "r²SCAN+rVV10", "before_relaxation": {"source": "a calculated one from the Alexandria database", "space_group": "P2_1/m", "cell": {"a": 8.183, "b": 4.107, "c": 11.273, "beta": 102.37}, "sites": [["Ag", "2e", 0.0598, 0.25, 0.4294], ["Ag", "2e", 0.5954, 0.25, 0.0798], ["Hf", "2e", 0.2362, 0.25, 0.7105], ["Te", "2e", 0.5698, 0.25, 0.8179], ["Te", "2e", 0.7057, 0.25, 0.4683], ["Te", "2e", 0.9395, 0.25, 0.1774]]}}, "notes_on_the_results": {"notes": ["With a gap as narrow as this crystal's, r²SCAN+rVV10 can put the wrong valley lowest, as it does in Ge.", "Through its 4 Te, Ag1 shares edges with 2 Ag and 3 Hf, and corners with 3 Ag (Ag–Te–Ag 91 to 119°) and 2 Hf. Through its 4 Te, Ag2 shares edges with 2 Ag and 2 Hf, and corners with 3 Ag (Ag–Te–Ag 92 to 119°) and 1 Hf. Through its 5 Te, Hf shares edges with 5 Ag and 2 Hf, and corners with 3 Ag.", "The strongest bonds, judged by their lengths, form layers, and the shortest contact between those is Te–Te at 3.87 Å.", "Another structure of this formula, one built by analogy with a form of Cu₂HfTe₃, in space group C2/m, lies 37 meV per atom below the crystal. That structure has a formation energy of −0.508 eV per atom and 27.5 Å³ per atom, and is listed with 12 atoms in its primitive cell. On its own mesh of k-points, that structure's gap is 0.8 eV in r²SCAN+rVV10 (a full calculation, which looks between those k-points, may find it up to 1 eV narrower, or closed).", "No moments survive from a start with parallel spins.", "The band gap is indirect, from the zone-boundary point k = (0.5, 0, −0.5) to a point near k = (0.26, 0, −0.42). At their nearest, the two edges' k-points lie 0.20 Å⁻¹ apart. The least direct gap lies at a point near k = (0.37, 0, −0.41). Here k is in the reciprocal axes of the conventional cell.", "Spin–orbit coupling changes the gap by at most a third, and on average narrows the direct gaps by under a third of the least one, so the bands are taken not to be inverted by it."]}, "run_times": {"relaxation_and_ground_state": ["The learned potential PET-MAD, first guess at the structure, which DFT may not use (12 atoms): 13 s on 4 vCPUs (AMD EPYC).", "r²SCAN+rVV10 single point, 2 runs (12 atoms): 14 s (36 k-points) and 19 s (24 k-points, spin-polarised) on 4 vCPUs (AMD EPYC).", "r²SCAN+rVV10 single point (12 atoms, 144 k-points): 13 s on 16 vCPUs (AMD EPYC).", "r²SCAN+rVV10 relaxation, 2 runs (12 atoms): 11 s (120 k-points, 2 steps) and 23 s (60 k-points, 9 steps) on 16 vCPUs (AMD EPYC).", "r²SCAN+rVV10 single point with band energies, 3 runs (12 atoms, 72 k-points): from 13 s (bands at 37 k-points) to 21 s (bands at 137 k-points) on 16 vCPUs (AMD EPYC), summing to 47 s.", "r²SCAN+rVV10+SOC single point with band energies, 2 runs (12 atoms, 36 k-points): 20 s (bands at 14 k-points) and 22 s (with a search for the band edges over many further k-points) on 16 vCPUs (AMD EPYC).", "Together these used 39 vCPU-minutes."]}}